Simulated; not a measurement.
{"formula": "Sr2IrAu3Ga4", "space_group": "P-4m2", "property": "plasma frequency and Fermi velocity", "method": {"name": "r²SCAN", "program": "The DFT code and BoltzTraP2 26.3.1", "known_error": "In our tests on 28 metals, its plasma frequencies missed the measured ones by 13% in the median and were mostly too high, most of all in the magnets Fe and FeSn, at 1.7 and 2.6 times the measured."}, "notes": ["BoltzTraP2 interpolated the bands from 252 irreducible k-points. The sums over the Fermi surface are at 300 K, without spin–orbit coupling. The plasma frequency is Drude's, unscreened. All electrons are taken to have one mean free path λ, which isn't calculated. Correlations that make electrons heavier are left out."], "structure": {"cell": {"a": 4.321, "c": 10.992}, "sites": [["Sr", "2g", 0, 0.5, 0.2475], ["Ir", "1a", 0, 0, 0], ["Au", "1b", 0.5, 0.5, 0], ["Au", "2g", 0, 0.5, 0.638], ["Ga", "1c", 0.5, 0.5, 0.5], ["Ga", "1d", 0, 0, 0.5], ["Ga", "2g", 0, 0.5, 0.8764]], "relaxed_in": "r²SCAN", "starting_structure": "a calculated one from the Alexandria database"}, "values": {"plasma_frequency_eV": 4.03, "rms_fermi_velocity_1e5_m_per_s": 5.27, "resistivity_times_mean_free_path_1e-16_ohm_m2": 17.3, "lowest_plasma_frequency_eV": 1.36, "highest_plasma_frequency_eV": 4.84, "resistivity_times_mean_free_path_along_best_axis_1e-16_ohm_m2": 12.1, "resistivity_times_mean_free_path_along_worst_axis_1e-16_ohm_m2": 127}, "ground_state": {"method": "r²SCAN", "program": "dft", "energy_above_hull_meV_per_atom": 36, "magnetic_order": "none"}, "notes_on_the_results": {"notes": ["The plasma frequency is 4.84 eV in the ab plane and 1.36 along c, with a root mean square of 4.03. On their own k-mesh, these sums have 0.46 states per eV and atom at the Fermi level.", "The resistivity times λ is 12.1 × 10⁻¹⁶ Ω m² in the ab plane and 127 along c, with a harmonic mean of 17.3."]}, "run_times": {"this_property": ["r²SCAN single point with band energies (10 atoms, 256 k-points, bands at 50 k-points): 31 s on 4 vCPUs (AMD EPYC).", "r²SCAN single point with band energies, 4 runs (10 atoms, 256 k-points): from 15 s (bands at 252 k-points) to 46 s (bands at 320 k-points) on 16 vCPUs (AMD EPYC), summing to 2.0 min.", "BoltzTraP2, band interpolation and Boltzmann transport, 3 runs (10 atoms): from 6 s (9 bands, 50 irreducible k-points) to 10 s (10 bands, 252 irreducible k-points) on 4 vCPUs (AMD EPYC), summing to 23 s.", "Together these used 36 vCPU-minutes."]}}